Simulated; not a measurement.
{"formula": "MnCo5Ga6", "space_group": "Immm", "property": "magnetic moments under pressure", "method": {"name": "r²SCAN, from cells of slightly less and more volume with the shape and atoms relaxed, at 0 K", "program": "dft", "known_error": "In our tests of r²SCAN on three strongly magnetic metals, the net moment's fall with pressure was within 12% of the measured one in two of them, but three times too small in YFe₂, and in 29 crystals whose d ln m/d ln V was 1 or more, another meta-GGA found no magnetic order in half, and typically differed by a factor of two in the rest."}, "notes": ["The remaining notes are on the crystal's structure and ground state.", "r²SCAN puts the magnetic metals Cr, Fe and Co too low in energy beside many of their compounds, so one that has been made can seem unstable, most of all where that element is among its competing phases.", "r²SCAN can give a metal moments that are too large, or that the real one lacks, and can choose the wrong order."], "structure": {"cell": {"a": 4.052, "b": 5.873, "c": 12.152}, "sites": [["Mn", "2a", 0, 0, 0], ["Co", "2d", 0.5, 0, 0.5], ["Co", "4i", 0, 0, 0.3302], ["Co", "4j", 0.5, 0, 0.1579], ["Ga", "4h", 0, 0.2327, 0.5], ["Ga", "8l", 0, 0.2595, 0.1714]], "relaxed_in": "r²SCAN", "starting_structure": "a calculated one from the Alexandria database"}, "values": {"log_moment_slope_with_log_volume": 1.19, "hydrostatic_bulk_modulus_GPa": 165}, "ground_state": {"method": "r²SCAN", "program": "dft", "energy_above_hull_meV_per_atom": 42, "magnetic_order": "antiferromagnetic"}, "notes_on_the_results": {"notes": ["With 2% less and more volume (steps of 0.02 in ln V), and the shape and atoms relaxed, in the same magnetic order, the pressure changes by +3.45 and −3.14 GPa, which is a bulk modulus of 165 GPa. Each 1% of volume changes a by 0.30%, b by 0.41% and c by 0.29%.", "The integral of the spin density's size, which is 0.63 μB per atom, changes by −2.38% when squeezed and by +2.38% when stretched, so d ln m/d ln V is 1.19."]}, "run_times": {"this_property": ["r²SCAN relaxation in a fixed cell, 6 runs (24 atoms, 324 k-points, spin-polarised): from 58 s (1 step) to 1.9 min (3 steps) on 16 vCPUs (AMD EPYC), summing to 9.5 min."]}}